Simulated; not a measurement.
{"formula": "Ag2NiVSe4", "space_group": "P-42m", "property": "altermagnetism and spin splitting", "method": {"name": "r²SCAN+rVV10", "program": "dft", "known_error": "Its classing of a given order agreed with a second analysis for all 137 antiferromagnets in our tests, so it is as sure as the calculated order and structure."}, "notes": ["These values belong to the calculated collinear order, which may well not be the real one, and another order would have others.", "The remaining notes are on the crystal's structure and ground state.", "r²SCAN's large moments can open a gap in a chalcogenide or pnictide of Fe, Co or Ni that is really a metal, as FeSe is, though a real gap may also be over twice as wide.", "r²SCAN+rVV10 can choose the wrong magnetic order, or give one to a crystal that really has none."], "caution": "The crystal's structure or ground state is in some doubt; see the notes after the results.", "structure": {"cell": {"a": 6.012, "c": 5.58}, "sites": [["Ag", "2e", 0.5, 0, 0], ["Ni", "1b", 0.5, 0.5, 0.5], ["V", "1d", 0.5, 0.5, 0], ["Se", "4n", 0.2782, 0.2782, 0.2603]], "relaxed_in": "r²SCAN+rVV10", "starting_structure": "a calculated one from the Open Quantum Materials Database"}, "values": {"is_altermagnet": false, "largest_spin_moment_within_a_sphere_μB": 0.81}, "ground_state": {"method": "r²SCAN+rVV10", "program": "dft", "energy_above_hull_meV_per_atom": 85, "magnetic_order": "antiferromagnetic"}, "notes_on_the_results": {"notes": ["In the calculated order, spins are opposed in all of the Ni–V pairs at 2.79 Å. The real crystal's pattern can be another.", "It isn't an altermagnet, since a translation takes one spin's atoms to the other's, which makes the two spins' bands the same at every k-point. None of the orders that were searched is one.", "The remaining notes are on the crystal's structure and ground state.", "In its magnetic order, a distortion shifts atoms by up to 0.08 Å, which is averaged out in the structure that is given."]}}